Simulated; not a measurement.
{"molecule": "HfF2(NMe2)2", "what": "The cross section and rate for the ionisation of bis(dimethylamido)difluorohafnium by electrons, with its polarisability, in the gas", "formula": "C4H12F2HfN2", "ligands": {"NMe2": "dimethylamido"}, "about": "Each species is calculated as one molecule in vacuum, in its lowest form found. Molecules are chosen to fill series, and some have never been made.", "series": ["The ions of MF2(NMe2)2, in the gas", "The ions of Hf(NMe2)2X2, in the gas", "The ions of HfF2X2, in the gas", "The ions of HfFₙ(NMe2)2, in the gas", "The ions of HfF₄₋ₙ(NMe2)ₙ, in the gas", "The ions of HfF2(NMe2)ₙ, in the gas"], "method": {"structure": "The lowest form found of the neutral, a singlet, from starts that the learned potential OrbMol-v2 proposed. It was relaxed in ωB97X-D3(BJ), in PySCF.", "cross_section": "The binary-encounter-Bethe (BEB) model of Kim and Rudd (Phys. Rev. A 50, 3954), a formula with no fitted constant, on the binding and kinetic energies of Hartree–Fock orbitals from PySCF 2.15.1. Those are in def2-TZVP. The level with the largest share (100%) of the orbital that ωB97X-D3(BJ)'s ion lacks is moved to ωB97M-V's vertical ionisation energy, as is any that lies above that, and the others keep Hartree–Fock's energies, which are often too deep. The rates depend strongly on those levels, so they're rougher than the peak. It's the total over all the ions that a collision gives, but leaves out excitation followed by autoionisation. Orbitals of like energies are listed together. Atoms beyond Ne have that basis uncontracted, and SBKJC core potentials, after Huo and Kim (Chem. Phys. Lett. 319, 576). Ionisation from those cores is left out.", "on_G₀W₀'s_levels": "The same sum, on ωB97X-D3(BJ)'s orbitals in that basis, with their binding energies from PySCF's G₀W₀ (density-fitted, by analytic continuation), and with no level moved. Each estimates a band of the photoelectron spectrum, without spin–orbit coupling, though beyond about 20 eV a real band often breaks up into satellites. Levels that DFT puts deeper than 40 eV only keep DFT's energies, and are marked so. A level's make-up is Löwdin's, in the free atoms' orbitals.", "dipole_and_polarisability": "ωB97M-V without its VV10 term, in PySCF, with all electrons in x2c-TZVPPall and diffuse functions. The polarisability is the electronic part alone, from the dipole in small static fields."}, "checks_against_measurements": ["On 1 measured peak cross section of a transition metal's compound, BEB on Hartree–Fock's levels is off by 0.30 Å² (2.0%), but that is too few to judge. BEB on G₀W₀'s levels is off by 9.7%.", "The rates, and the cross sections away from the peak, aren't checked.", "On 23 measured first photoelectron bands of transition metals' compounds (mostly closed shells), G₀W₀ is off by a mean of 0.25 eV (2.6%) and at most 0.7 eV, which passes the limit of 5% that was set beforehand. Their deeper levels aren't checked.", "On 16 measured polarisabilities (of hydrides, halides, three metallocenes and OsO4), ωB97M-V is off by a mean of 0.31 Å³ (3.6%), which passes the limit of 6% that was set beforehand, as do its trends. It had no case like this one, so this counts as unchecked."], "vertical_ionisation_energy_eV": {"ωB97M-V": 8.4, "PBE0-D3(BJ)": 8.21, "r²SCAN-D4": 7.96, "B2GP-PLYP-D3(BJ)": 8.4}, "Hartree–Fock_orbitals_[binding_eV,kinetic_eV,electrons]": [[9.7, 40.2, 2, "moved to the ionisation energy"], [9.9, 39.6, 2], [12.8, 41.9, 4], [14.2, 33.8, 4], [14.9, 27.5, 4], [16.2, 80.1, 2], [16.4, 50.8, 2], [16.6, 55.9, 4], [16.7, 65.7, 4], [17.1, 31.6, 2], [17.1, 43.4, 4], [17.2, 68.7, 2], [17.3, 51.4, 2], [17.7, 46.1, 2], [22.7, 39.9, 4], [26.1, 36.8, 4], [32.2, 47.3, 4], [40.4, 100.6, 4], [45.4, 42.8, 2], [46.1, 49.0, 4], [81.9, 33.1, 2], [306.4, 436.0, 8], [422.8, 601.9, 4], [714.1, 1013.4, 4]], "BEB_cross_section_Å²": {"10 eV": 0.292, "12 eV": 0.879, "15 eV": 2.02, "20 eV": 5.64, "30 eV": 12.0, "50 eV": 17.9, "70 eV": 19.7, "100 eV": 19.8, "200 eV": 16.5, "500 eV": 10.1, "1000 eV": 6.21}, "its_peak": {"eV": 86, "Å²": 20.0}, "BEB_rate_coefficient_for_Maxwellian_electrons_m³_per_s": {"kT = 2 eV": {"value": 4.7e-16, "with_the_methods'_highest_and_lowest_ionisation_energies": [4.7e-16, 5.8e-16]}, "kT = 3 eV": {"value": 3.4e-15, "with_the_methods'_highest_and_lowest_ionisation_energies": [3.4e-15, 3.8e-15]}, "kT = 5 eV": {"value": 2.2e-14, "with_the_methods'_highest_and_lowest_ionisation_energies": [2.2e-14, 2.3e-14]}, "kT = 10 eV": {"value": 1.2e-13, "with_the_methods'_highest_and_lowest_ionisation_energies": [1.2e-13, 1.2e-13]}}, "on_G₀W₀'s_levels": {"G₀W₀_levels_[binding_eV,kinetic_eV,electrons,make-up]": [[8.7, 42.1, 2, "66% N 2p"], [9.0, 41.0, 2, "65% N 2p"], [11.7, 44.7, 4, "42% N 2p, 20% C 2p"], [13.3, 35.5, 2, "51% C 2p, 33% H 1s"], [13.5, 40.1, 2, "47% C 2p, 29% H 1s"], [14.1, 32.9, 4, "54% C 2p, 34% H 1s"], [14.1, 73.7, 4, "80% F 2p"], [14.4, 76.1, 4, "85% F 2p"], [14.8, 79.7, 4, "86% F 2p"], [15.4, 36.0, 4, "46% C 2p, 27% N 2p"], [15.8, 28.1, 6, "50% C 2p, 24% H 1s"], [16.2, 29.6, 2, "46% C 2p, 22% N 2p"], [20.2, 41.0, 4, "32% H 1s, 22% C 2s"], [23.2, 38.0, 4, "47% C 2s, 31% H 1s"], [27.4, 47.9, 4, "42% N 2s, 26% C 2s"], [34.6, 106.3, 4, "86% F 2s"], [41.3, 43.9, 6, "93% Hf 5p", "DFT's"], [73.2, 33.5, 2, "97% Hf 5s", "DFT's"], [280.4, 435.5, 8, "99% C 1s", "DFT's"], [391.8, 601.4, 4, "100% N 1s", "DFT's"], [672.5, 1012.9, 4, "100% F 1s", "DFT's"]], "BEB_cross_section_Å²": {"10 eV": 0.348, "12 eV": 1.01, "15 eV": 2.66, "20 eV": 7.48, "30 eV": 14.8, "50 eV": 21.2, "70 eV": 23.0, "100 eV": 22.8, "200 eV": 18.8, "500 eV": 11.3, "1000 eV": 6.95}, "its_peak": {"eV": 82, "Å²": 23.1}, "BEB_rate_coefficient_for_Maxwellian_electrons_m³_per_s": {"kT = 2 eV": 5.7e-16, "kT = 3 eV": 4.3e-15, "kT = 5 eV": 2.8e-14, "kT = 10 eV": 1.5e-13}, "agreement": "Its first level, at 8.73 eV, is 4% above ωB97M-V's vertical ionisation energy without its spin–orbit shift. Its peak is 16% above that on Hartree–Fock's levels, and its rate at kT = 3 eV is 27% above theirs."}, "in_ωB97M-V": {"dipole_moment_D": 2.78, "mean_polarisability_Å³": 16.0}, "atoms_in_ωB97X-D3(BJ)_Å": "Hf 0.000 0.000 0.000; F 0.438 1.061 -1.564; F -0.615 1.100 1.465; C -2.552 -1.827 0.274; N -1.369 -1.409 -0.451; C -1.157 -2.127 -1.697; H -2.500 -2.897 0.551; H -3.470 -1.681 -0.327; H -2.661 -1.244 1.202; H -0.249 -1.759 -2.210; H -1.019 -3.212 -1.525; H -2.003 -1.997 -2.398; C 2.763 -0.097 0.919; N 1.672 -0.987 0.559; C 2.007 -2.390 0.670; H 3.086 -0.238 1.968; H 3.646 -0.234 0.265; H 2.454 0.962 0.819; H 1.145 -3.010 0.377; H 2.860 -2.660 0.017; H 2.284 -2.664 1.707", "run_times": ["ωB97X-D3(BJ) relaxations of a neutral species, with its vibrations, and its single points in four functionals and with spin–orbit coupling, and its ions at that structure, its Hartree–Fock orbitals and its dipole in small fields, in PySCF (21 atoms): 979 s on 16 vCPUs (AMD EPYC).", "ωB97X-D3(BJ) single points of a neutral and its cation, with the neutral's Hartree–Fock orbitals and G0W0 levels, in PySCF (21 atoms): 210 s on 16 vCPUs (AMD EPYC)."]}